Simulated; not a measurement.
{"series": "recombinative desorption, as the face changes (reaction: Cl* + H* → HCl(g); crystal: Si; cover of the other sites: none)", "what_changes": "the face", "about": "These values are gathered from the members' own records, and the series may have further members that aren't given here. A pair of members is compared in the methods that have both. The methods disagree on it if two put it in opposite orders, each by more than any stated margin, and it's otherwise too close to tell if one is within that margin. Signs are counted likewise. A percentage is null where the mean size is within the margin. Agreement between methods doesn't show that they're right.", "quantities": [{"quantity": "the largest rise on the whole way from the reactants to the products, any desorption included, in eV", "methods_and_checks": ["Plane-wave PAW DFT on slabs in the DFT code, with no zero-point terms. A learned potential proposed the structures, r²SCAN+rVV10 converged them, and any other method is a single point on those. This sort of step missed our check against measurements. Against 6 measured barriers to the desorption of H₂ from Si, Ge and diamond, and of HCl and HBr from Ge, with zero-point terms added and the lowest of our mechanisms for each, r²SCAN+rVV10 was off by 0.33 eV on average (15% of their mean size), and too high in 4. On the same structures the error was 0.34 eV (15%) in HSE06-D3(BJ), 0.43 eV (19%) in rev-vdW-DF2, 0.49 eV (21%) in RPBE. Of 8 differences over 0.3 eV between those cases, r²SCAN+rVV10 had the right sign in 8, and was off by 0.63 eV (39%) on average. Most of the references rest on desorption peaks with an assumed prefactor, and are uncertain by about 15%. The largest misses, on diamond, are each for one mechanism. RPBE has no dispersion term, so can put a state that dispersion binds, as it does a large adsorbed molecule, far too high. The methods' agreement is therefore also counted without it."], "members": [{"member": "(001)-2×1 in a cell of four dimers, at the two atoms of one dimer (Si–Cl and Si–H)", "note": "No saddle was found.", "r²SCAN+rVV10": 2.93, "HSE06-D3(BJ)": 2.85, "rev-vdW-DF2": 2.66, "RPBE": 2.32}, {"member": "(001)-2×1 with rebonded SB steps, at two neighbouring rebonded atoms at a step's foot (Si–Cl and Si–H)", "note": "Other bonds changed too, so its value isn't this step's."}, {"member": "(001)-2×1, at the two atoms of one dimer (Si–Cl and Si–H)", "note": "No saddle was found.", "r²SCAN+rVV10": 2.92, "HSE06-D3(BJ)": 2.85, "rev-vdW-DF2": 2.66, "RPBE": 2.31}, {"member": "(111)-2×2 with adatoms, at an adatom and the nearest rest atom (Si–Cl and Si–H)", "note": "No saddle was found.", "r²SCAN+rVV10": 2.68, "HSE06-D3(BJ)": 2.73, "rev-vdW-DF2": 2.42, "RPBE": 2.23}], "agreement": {"margin": 0.03, "all methods but RPBE": {"on_each_member's_sign": {"agree": 3, "disagree": 0}, "on_each_pair's_order": {"agree": 2, "disagree": 0, "too_close_to_tell": 1}}, "all methods": {"on_each_member's_sign": {"agree": 3, "disagree": 0}, "on_each_pair's_order": {"agree": 2, "disagree": 0, "too_close_to_tell": 1}}, "HSE06-D3(BJ) against r²SCAN+rVV10": {"on_each_member's_sign": {"agree": 3, "disagree": 0}, "on_each_pair's_order": {"agree": 2, "disagree": 0, "too_close_to_tell": 1}, "mean_difference": -0.0333, "mean_absolute_difference_as_percent_of_the_mean_size": 2.3, "mean_absolute_difference_in_changes_between_members_as_percent_of_their_mean_size": 52.0}, "rev-vdW-DF2 against r²SCAN+rVV10": {"on_each_member's_sign": {"agree": 3, "disagree": 0}, "on_each_pair's_order": {"agree": 2, "disagree": 0, "too_close_to_tell": 1}, "mean_difference": -0.263, "mean_absolute_difference_as_percent_of_the_mean_size": 9.3, "mean_absolute_difference_in_changes_between_members_as_percent_of_their_mean_size": 4.0}, "RPBE against r²SCAN+rVV10": {"on_each_member's_sign": {"agree": 3, "disagree": 0}, "on_each_pair's_order": {"agree": 2, "disagree": 0, "too_close_to_tell": 1}, "mean_difference": -0.557, "mean_absolute_difference_as_percent_of_the_mean_size": 19.6, "mean_absolute_difference_in_changes_between_members_as_percent_of_their_mean_size": 64.0}}}, {"quantity": "the reaction energy, in eV", "methods_and_checks": ["Plane-wave PAW DFT on slabs in the DFT code, with no zero-point terms. A learned potential proposed the structures, r²SCAN+rVV10 converged them, and any other method is a single point on those. This sort of step missed our check against measurements. Against 6 measured barriers to the desorption of H₂ from Si, Ge and diamond, and of HCl and HBr from Ge, with zero-point terms added and the lowest of our mechanisms for each, r²SCAN+rVV10 was off by 0.33 eV on average (15% of their mean size), and too high in 4. On the same structures the error was 0.34 eV (15%) in HSE06-D3(BJ), 0.43 eV (19%) in rev-vdW-DF2, 0.49 eV (21%) in RPBE. Of 8 differences over 0.3 eV between those cases, r²SCAN+rVV10 had the right sign in 8, and was off by 0.63 eV (39%) on average. Most of the references rest on desorption peaks with an assumed prefactor, and are uncertain by about 15%. The largest misses, on diamond, are each for one mechanism. RPBE has no dispersion term, so can put a state that dispersion binds, as it does a large adsorbed molecule, far too high. The methods' agreement is therefore also counted without it."], "members": [{"member": "(001)-2×1 in a cell of four dimers, at the two atoms of one dimer (Si–Cl and Si–H)", "r²SCAN+rVV10": 2.93, "HSE06-D3(BJ)": 2.85, "rev-vdW-DF2": 2.66, "RPBE": 2.32}, {"member": "(001)-2×1 with rebonded SB steps, at two neighbouring rebonded atoms at a step's foot (Si–Cl and Si–H)", "note": "Other bonds changed too, so its value isn't this step's."}, {"member": "(001)-2×1, at the two atoms of one dimer (Si–Cl and Si–H)", "r²SCAN+rVV10": 2.92, "HSE06-D3(BJ)": 2.85, "rev-vdW-DF2": 2.66, "RPBE": 2.31}, {"member": "(111)-2×2 with adatoms, at an adatom and the nearest rest atom (Si–Cl and Si–H)", "r²SCAN+rVV10": 2.68, "HSE06-D3(BJ)": 2.73, "rev-vdW-DF2": 2.42, "RPBE": 2.23}], "agreement": {"margin": 0.03, "all methods but RPBE": {"on_each_member's_sign": {"agree": 3, "disagree": 0}, "on_each_pair's_order": {"agree": 2, "disagree": 0, "too_close_to_tell": 1}}, "all methods": {"on_each_member's_sign": {"agree": 3, "disagree": 0}, "on_each_pair's_order": {"agree": 2, "disagree": 0, "too_close_to_tell": 1}}, "HSE06-D3(BJ) against r²SCAN+rVV10": {"on_each_member's_sign": {"agree": 3, "disagree": 0}, "on_each_pair's_order": {"agree": 2, "disagree": 0, "too_close_to_tell": 1}, "mean_difference": -0.0333, "mean_absolute_difference_as_percent_of_the_mean_size": 2.3, "mean_absolute_difference_in_changes_between_members_as_percent_of_their_mean_size": 52.0}, "rev-vdW-DF2 against r²SCAN+rVV10": {"on_each_member's_sign": {"agree": 3, "disagree": 0}, "on_each_pair's_order": {"agree": 2, "disagree": 0, "too_close_to_tell": 1}, "mean_difference": -0.263, "mean_absolute_difference_as_percent_of_the_mean_size": 9.3, "mean_absolute_difference_in_changes_between_members_as_percent_of_their_mean_size": 4.0}, "RPBE against r²SCAN+rVV10": {"on_each_member's_sign": {"agree": 3, "disagree": 0}, "on_each_pair's_order": {"agree": 2, "disagree": 0, "too_close_to_tell": 1}, "mean_difference": -0.557, "mean_absolute_difference_as_percent_of_the_mean_size": 19.6, "mean_absolute_difference_in_changes_between_members_as_percent_of_their_mean_size": 64.0}}}]}